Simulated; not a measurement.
{"series": "Ni(CH2CHCH2)(Cp)* → Ni(Cp)* + CH2CHCH2* (Cp is cyclopentadienyl, C5H5) on δ-Ni₂Si(100)", "what_changes": "the layer that covers the face", "about": "These values are gathered from the members' own records, and the series may have further members that aren't given here. A pair of members is compared in the methods that have both. The methods disagree on it if two put it in opposite orders, each by more than any stated margin, and it's otherwise too close to tell if one is within that margin. Signs are counted likewise. A percentage is null where the mean size is within the margin. Agreement between methods doesn't show that they're right.", "quantities": [{"quantity": "the top above the free molecule, in eV", "methods_and_checks": ["Plane-wave PAW DFT. rev-vdW-DF2 made the structures and vibrations, from starts that learned potentials proposed, and r²SCAN+rVV10, optB88-vdW and RPBE are single points on those structures. optB88-vdW is close kin to rev-vdW-DF2, so their agreement shows little. RPBE has no dispersion, so it binds large fragments too weakly, to the slab and to each other. A star marks what is adsorbed. Energies are electronic, with no zero-point energy unless they say so. PET-MAD ran with D3 dispersion. A covered cell keeps its whole layer, and no barrier to getting through that is counted. Against 15 barriers of small molecules on Ru, Rh, Ir and NiAl, derived from measurements (three are those of functionals that match molecular beams, one of them RPBE), the mean absolute error was 0.41 eV (46% of the mean size) in rev-vdW-DF2, 0.50 (55%) in r²SCAN+rVV10, 0.35 (39%) in optB88-vdW and 0.16 (18%) in RPBE. On average rev-vdW-DF2 put the 7 from the gas 0.56 eV (77%) too low, the 5 splittings on the surface 0.29 eV (31%) too low and the 3 recombinations 0.28 eV (22%) too high. In rev-vdW-DF2, 29 differences between them of over 0.2 eV (0.87 on average) were 58% off, and 86% had the right sign. So rev-vdW-DF2 missed our pass mark (0.2 eV and 25%, with differences under 50% off and 85% right in sign). RPBE met it. Trends between faces are barely tested. No measured case had a halogen, a precursor or a large ligand, or was on Mo or a silicide. That check is of clean faces. Among spectators only two values were checked, water's binding among O on Ru and CO's barrier to burning among O on Rh (with 0.44 of a layer, against the measured 0.5), and the mean absolute error was 0.18 eV (20% of the mean size) in rev-vdW-DF2, 0.33 (37%) in r²SCAN+rVV10, 0.18 (21%) in optB88-vdW and 0.27 (30%) in RPBE. These are too few for a pass."], "members": [{"member": "none", "note": "The saddle's mode hardly changes the reacting Ni–C distance, so it's mainly another motion, such as a turn, a slide or an approach to the slab.", "rev-vdW-DF2": -3.07, "r²SCAN+rVV10": -3.35, "optB88-vdW": -2.96, "RPBE": -1.15}, {"member": "CH2CHCH2*, 2 in the cell, or 1.9 a nm²", "note": "In DFT a rough band between a minimum of the reactants and one of the products showed no saddle above both, so the top is the highest minimum on it. Its own record lists doubts. ", "rev-vdW-DF2": -1.42, "r²SCAN+rVV10": -1.58, "optB88-vdW": -1.44, "RPBE": 0.9}, {"member": "N(CH3)2*, 3 in the cell, or 2.9 a nm²", "note": "Its own record lists doubts. ", "rev-vdW-DF2": -0.58, "r²SCAN+rVV10": -0.78, "optB88-vdW": -0.64, "RPBE": 2.29}, {"member": "Cl*, 4 in the cell, or 3.8 a nm²", "note": "Its own record lists doubts. ", "rev-vdW-DF2": -1.8, "r²SCAN+rVV10": -2.08, "optB88-vdW": -1.88, "RPBE": 0.55}, {"member": "CH3*, 6 in the cell, or 5.7 a nm²", "note": "Its own record lists doubts. ", "rev-vdW-DF2": 0.67, "r²SCAN+rVV10": 0.69, "optB88-vdW": 0.32, "RPBE": 2.74}, {"member": "Si*, 14 in the cell, or 13.4 a nm²", "note": "Its own record lists doubts.", "rev-vdW-DF2": -2.16, "r²SCAN+rVV10": -2.75, "optB88-vdW": -2.23, "RPBE": -1.05}, {"member": "Ni*, 24 in the cell, or 22.9 a nm²", "note": "In DFT a rough band between a minimum of the reactants and one of the products showed no saddle above both, so the top is the highest minimum on it. Its own record lists doubts.", "rev-vdW-DF2": -3.68, "r²SCAN+rVV10": -3.69, "optB88-vdW": -3.6, "RPBE": -1.39}], "agreement": {"margin": 0.05, "all methods but RPBE": {"on_each_member's_sign": {"agree": 7, "disagree": 0}, "on_each_pair's_order": {"agree": 21, "disagree": 0}}, "all methods": {"on_each_member's_sign": {"agree": 4, "disagree": 3}, "on_each_pair's_order": {"agree": 21, "disagree": 0}}, "r²SCAN+rVV10 against rev-vdW-DF2": {"on_each_member's_sign": {"agree": 7, "disagree": 0}, "on_each_pair's_order": {"agree": 21, "disagree": 0}, "mean_difference": -0.214, "mean_absolute_difference_as_percent_of_the_mean_size": 11.5, "mean_absolute_difference_in_changes_between_members_as_percent_of_their_mean_size": 13.3}, "optB88-vdW against rev-vdW-DF2": {"on_each_member's_sign": {"agree": 7, "disagree": 0}, "on_each_pair's_order": {"agree": 21, "disagree": 0}, "mean_difference": -0.0557, "mean_absolute_difference_as_percent_of_the_mean_size": 5.8, "mean_absolute_difference_in_changes_between_members_as_percent_of_their_mean_size": 9.3}, "RPBE against rev-vdW-DF2": {"on_each_member's_sign": {"agree": 4, "disagree": 3}, "on_each_pair's_order": {"agree": 21, "disagree": 0}, "mean_difference": 2.13, "mean_absolute_difference_as_percent_of_the_mean_size": 111.6, "mean_absolute_difference_in_changes_between_members_as_percent_of_their_mean_size": 34.0}}}]}